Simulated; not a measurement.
{"formula": "Sr2PaO4", "space_group": "Pbam", "property": "Bader charges", "method": {"name": "r²SCAN, with Bader's analysis of the density", "program": "our DFT code", "known_error": "In our tests on over 100 crystals, our DFT code's and VASP's mean charges of an element differed by 0.01 e in the median, and by about 0.3 e at most, in perchlorates, where our DFT code's match a calculation with all the electrons."}, "notes": ["A Bader charge is not an oxidation state: in a salt it's usually smaller, and in an alloy it also counts how the atoms share the space.", "Our own script averages the atoms' charges, and gives any maximum of the density on a bond between two like atoms of a non-metal or metalloid to those atoms.", "The values leave out spin–orbit coupling.", "The remaining notes are on the crystal's structure and ground state.", "Few compounds of Pa have been made, so a missing competing phase is likelier than usual.", "A partly filled 5f shell has several states in r²SCAN, and a calculation can end in one that is up to 0.1 eV per atom above the lowest, with another gap and another ranking of the magnetic orders.", "r²SCAN puts the filled 5f levels of protactinium too high and the empty ones too low, so the real gap may be much wider than r²SCAN's, as it was by 1.5 to 2 eV in our tests of three dioxides.", "The ground state's two gaps alone don't show whether spin–orbit coupling has inverted the bands.", "r²SCAN can choose the wrong magnetic order, or give one to a crystal that really has none."], "caution": "The crystal's structure or ground state is in some doubt; see the notes after the results.", "structure": {"cell": {"a": 6.142, "b": 10.38, "c": 3.637}, "sites": [["Sr", "4g", 0.0619, 0.3205, 0], ["Pa", "2b", 0, 0, 0.5], ["O", "4g", 0.2206, 0.0478, 0], ["O", "4h", 0.145, 0.8059, 0.5]], "relaxed_in": "r²SCAN", "starting_structure": "a calculated one from the Alexandria database"}, "values": {"mean_charges_e": {"Sr": 1.56, "Pa": 2.58, "O": -1.42}, "mean_basin_volumes_Å3": {"Sr": 17.3, "Pa": 17.9, "O": 15.9}}, "ground_state": {"method": "r²SCAN", "program": "our DFT code", "energy_above_hull_meV_per_atom": 0, "magnetic_order": "antiferromagnetic"}, "notes_on_the_results": {"notes": ["The remaining notes are on the crystal's structure and ground state.", "The ground state's moments on protactinium are the spins alone, without the orbital moments that spin–orbit coupling brings. The real moments on protactinium, and their order, may be quite different, or they may vanish."]}, "run_times": {"this_property": ["Our DFT code, r²SCAN single point with Bader charges (28 atoms, 192 k-points, spin-polarised): 74 s on 16 vCPUs (AMD EPYC)."]}}